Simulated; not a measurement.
{"material": "amorphous B₄₉H₃₀N₂₁ at 2.272 g/cm³", "nominal_atomic_percent": {"B": 49.0, "H": 30.0, "N": 21.0}, "how_its_cells_were_made": "Learned potentials (NEPs) cooled 6 melts of about 127 atoms (starting temperature 3300 to 4000 K) at 7.1 to 35 K/ps, at the stated density. Of several coolings of each, the amorphous one of lowest energy was annealed by the learned potential PET-MAD. The amorphous ones were 5 from NEP89. VASP, in r²SCAN+rVV10 without spin, then relaxed each glass's atoms at 0 K. Springs hindered gas molecules from forming while it was hot. The density is an input. So fast a quench leaves far more dangling bonds than a real film has, and the composition may really crystallise or unmix.", "remarks": ["Some of these results are doubtful; see the notes after them."], "cell": "Number 1 of 5. One cell's values scatter about the glass's.", "atoms_in_the_cell": {"B": 63, "H": 38, "N": 27}, "structure": {"method": "A learned potential's quench, last relaxed in r²SCAN+rVV10 by our DFT code.", "cubic_cell_side_angstrom": 9.291, "positions_angstrom": {"B": [[1.47, 4.26, 0.4], [2.28, 4.66, 4.98], [7.95, 5.15, 6.24], [8.6, 1.5, 5.27], [8.37, 3.63, 5.41], [0.97, 1.38, 7.42], [3.31, 1.16, 5.56], [3.18, 0.97, 3.26], [2.2, 6.1, 4.13], [0.87, 6.9, 6.74], [8.66, 0.89, 7.0], [5.48, 0.17, 2.58], [1.73, 2.07, 6.05], [8.73, 5.16, 8.4], [2.41, 6.13, 7.41], [0.7, 6.52, 3.44], [8.93, 2.39, 7.92], [0.07, 8.36, 1.09], [1.5, 2.66, 2.4], [5.56, 4.82, 2.53], [3.77, 6.93, 6.5], [8.71, 6.63, 5.93], [0.83, 8.12, 2.58], [2.71, 5.16, 8.74], [3.84, 6.13, 4.91], [3.28, 5.16, 6.31], [1.19, 3.15, 7.39], [8.69, 1.73, 3.57], [6.87, 3.84, 4.41], [4.27, 7.89, 5.05], [6.65, 5.71, 8.16], [0.11, 8.08, 4.21], [7.38, 0.0, 9.19], [3.74, 3.46, 8.19], [4.14, 8.25, 0.47], [1.42, 8.54, 5.59], [3.63, 3.59, 1.36], [3.23, 7.38, 3.85], [7.23, 8.95, 6.42], [7.8, 2.39, 6.6], [8.75, 7.53, 7.95], [8.23, 2.65, 2.12], [6.08, 7.09, 1.8], [2.34, 8.68, 3.09], [2.21, 7.85, 7.21], [5.02, 2.57, 3.23], [5.27, 5.17, 0.2], [2.96, 9.02, 4.57], [0.98, 6.96, 5.05], [2.19, 6.95, 2.59], [7.87, 7.93, 5.23], [7.69, 5.8, 3.1], [7.44, 8.16, 3.55], [0.66, 0.73, 5.9], [1.86, 8.41, 8.69], [1.92, 0.18, 1.71], [8.92, 3.9, 7.05], [8.92, 1.29, 1.53], [5.17, 1.11, 8.68], [9.27, 4.11, 3.97], [1.0, 3.66, 5.63], [3.12, 8.66, 6.11], [2.31, 2.83, 4.67]], "H": [[4.41, 1.56, 5.57], [3.17, 3.83, 4.53], [5.68, 8.41, 8.38], [9.1, 5.25, 1.12], [4.34, 3.35, 6.18], [4.36, 7.83, 2.42], [4.7, 5.5, 4.4], [1.36, 1.77, 0.48], [6.18, 6.21, 6.15], [5.34, 8.34, 4.96], [3.05, 0.67, 0.16], [7.42, 3.44, 1.79], [6.76, 0.71, 4.06], [3.47, 0.46, 6.68], [3.91, 7.12, 0.2], [5.71, 4.69, 6.59], [4.22, 8.7, 7.76], [5.52, 6.25, 8.56], [7.52, 2.1, 3.09], [2.05, 5.54, 0.41], [6.84, 2.04, 0.29], [8.65, 2.44, 9.05], [1.52, 0.72, 8.26], [6.02, 2.04, 5.02], [6.81, 8.24, 0.18], [6.64, 2.57, 6.8], [3.41, 1.54, 7.82], [6.9, 7.41, 4.69], [2.05, 4.67, 2.37], [6.15, 0.16, 6.45], [0.9, 6.77, 0.04], [2.59, 6.56, 1.55], [7.18, 4.1, 0.31], [6.24, 3.56, 8.32], [1.16, 5.69, 7.14], [3.59, 2.45, 1.04], [9.09, 0.73, 3.0], [4.68, 6.94, 7.24]], "N": [[4.14, 4.06, 6.87], [1.19, 1.49, 1.44], [2.73, 9.03, 0.5], [4.56, 1.22, 2.85], [3.99, 4.49, 0.03], [0.1, 4.74, 0.29], [6.44, 1.19, 9.24], [7.27, 7.1, 2.57], [9.03, 5.43, 3.31], [2.34, 2.13, 3.46], [5.06, 8.25, 1.76], [8.0, 8.92, 7.71], [6.46, 4.35, 8.92], [2.12, 3.89, 1.71], [4.81, 8.92, 8.55], [5.88, 2.8, 4.38], [6.5, 5.39, 6.66], [4.68, 3.72, 2.44], [4.16, 2.01, 8.29], [5.55, 5.81, 1.48], [2.09, 3.68, 8.44], [7.9, 6.37, 8.5], [6.65, 4.88, 3.48], [0.13, 2.99, 3.05], [0.57, 7.72, 9.14], [8.48, 0.11, 0.88], [6.68, 0.05, 3.3]]}}, "density": {"method": "It's an input.", "g_per_cm3": 2.27}, "pressure": {"method": "The static pressure at that density, in r²SCAN+rVV10 by our DFT code.", "known_error": "It was within 1.5 GPa of VASP's in 19 films. It depends on the quench, and isn't a prediction of a deposited film's stress.", "caution": "Some of these results are doubtful; see the notes after them.", "gpa": 10.5, "notes_on_the_results": {"caution": ["At this density the quenched network is strongly compressed, so the values below aren't those of a film that is free of stress."]}}, "thermal_conductivity": {"method": "Calculated by the harmonic theory of Allen and Feldman, in r²SCAN+rVV10 without spin, by our plane-wave PAW DFT code. That relaxed the cell's atoms again at its volume, to 0.003 eV/Å, and found its force constants by perturbation theory, at 500 eV and the k-point (¼, ¼, ¼). They were interpolated to 4×4×4 wavevectors, with the long-ranged forces of the Born charges. A mode's diffusivity sums its couplings to the others by the heat flux, and we gave that sum's delta function a Gaussian's standard deviation of 2.2 meV, which is four spacings of the lower half of the modes. The modes have Bose–Einstein statistics, and the structure is frozen at every temperature. Anharmonicity, the long free paths of sound waves, any electrons' heat and a film's interfaces are left out.", "known_error": "It failed its check, and can read far too low. For 17 films of silicon nitride, silicon and carbon at room temperature, it gave a median 0.7 of the measured value, and 0.4 to 1.0 for eight in ten. It told them apart no better than one constant does. Hydrogenated silicon came out at a third of the measured value, and a bulk diamond-like carbon at under a tenth. Three carbon films read 0.8 to 1.5 at room temperature, and 0.4 to 0.9 at 100 K.", "cautions": ["Some of these results are doubtful; see the notes after them."], "at_300_k_w_per_m_k": 1.26, "along_x_y_and_z_at_300_k_w_per_m_k": [1.13, 1.43, 1.22], "by_temperature_w_per_m_k": {"100 K": 0.393, "150 K": 0.663, "200 K": 0.901, "250 K": 1.1, "300 K": 1.26, "400 K": 1.49, "500 K": 1.64, "600 K": 1.74}, "notes_on_the_results": {"cautions": ["In this cell, halving or doubling the Gaussian changes the value at 100 K by 24%."]}}, "dielectric_response": {"method": "Perturbation theory in r²SCAN+rVV10 by our DFT code, on a shifted 2×2×2 mesh, with the ions' part from the harmonic modes at Γ. One soft mode can dominate that part in a cell.", "known_error": "These weren't checked against measurements, and defect levels in a quenched cell's gap can inflate them. In 16 cells the electronic constant was a median 7% above that of a method in VASP, and the static one 11%.", "electronic_dielectric_constant": 6.35, "static_dielectric_constant": 10.3, "mean_born_charges_e": {"B": 0.85, "H": 0.05, "N": -2.06}}, "notes_on_the_results": {"remarks": ["1 of the 6 melts ended with crystallites or stacked layers, and is left out."]}, "run_times": ["r²SCAN+rVV10 relaxation, perturbation theory with a field and Allen–Feldman sums in our DFT code (128 atoms): 581 s on 16 vCPUs (AMD EPYC)."]}